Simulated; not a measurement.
{"formula": "Tl4YCl7", "space_group": "C2/m", "property": "band gap", "method": {"name": "HSE06, without phonons or spin–orbit coupling, but for the values that name the coupling", "program": "dft", "known_error": "In our tests on ten halides of Tl or Pb, HSE06 without spin–orbit coupling missed the measured gap by 0.3 eV on average, either way."}, "notes": ["HSE06's band edges were sought on its k-mesh, at points where the ground state's bands lie at or near their edges, and where its own levels pointed to a narrower gap. So a place that symmetry doesn't fix is usually taken from those bands, and is only rough.", "The change that spin–orbit coupling makes to the gap is from HSE06 made self-consistent with it.", "In our tests on five halides of Tl or Pb, HSE06's gap with the coupling was 0.4 to 1.0 eV narrower than the measured one.", "Coordinates of k are in the reciprocal axes of the conventional cell."], "caution": "The crystal's structure or ground state is in some doubt; see the notes after the results.", "structure": {"cell": {"a": 19.876, "b": 5.243, "c": 7.209, "beta": 104.93}, "sites": [["Tl", "4i", 0.3042, 0, 0.7767], ["Tl", "4i", 0.4169, 0, 0.3673], ["Y", "2a", 0, 0, 0], ["Cl", "2b", 0, 0.5, 0], ["Cl", "4i", 0.0752, 0, 0.3545], ["Cl", "4i", 0.1174, 0, 0.8949], ["Cl", "4i", 0.2733, 0, 0.338]], "relaxed_in": "r²SCAN+rVV10", "starting_structure": "a calculated one from the Alexandria database"}, "values": {"band_gap_eV": 3.9, "gap_type": "indirect", "valence_top_at": "near k = (0, 0.44, 0)", "conduction_bottom_at": "zone-boundary point k = (0, 0, 0.5)", "least_direct_gap_eV": 4.1, "least_direct_gap_at": "zone-boundary point k = (0, 0, 0.5)", "band_gap_with_spin_orbit_eV": 3.69, "least_direct_gap_with_spin_orbit_eV": 3.91}, "ground_state": {"method": "r²SCAN+rVV10", "program": "dft", "energy_above_hull_meV_per_atom": 62, "band_gap_eV": 3.39, "band_gap_with_spin_orbit_eV": 3.17, "magnetic_order": "none"}, "notes_on_the_results": {"notes": ["The remaining notes are on the crystal's structure and ground state.", "The crystal's strongest bonds, judged by their lengths, formed layers before its relaxation, and now form a three-dimensional network."]}, "run_times": {"this_property": ["HSE06 single point with band energies, 2 runs (12 atoms, 15 k-points): 7 s (bands at 2 k-points) and 17 s (bands at 6 k-points) on 16 vCPUs.", "HSE06+SOC single point with band energies (12 atoms, 15 k-points, bands at 2 k-points): 74 s on 16 vCPUs (Intel Xeon).", "Together these used 26 vCPU-minutes."]}}